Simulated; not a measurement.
{"formula": "La2NpN4", "space_group": "Pbam", "property": "refractive index and optical absorption", "method": {"name": "r²SCAN by independent particles, moved to HSE06's gap, without excitons, local fields, phonons or spin–orbit coupling", "program": "dft", "known_error": "We have no test on magnets, and in our tests on 54 other crystals with direct gaps over 1.2 eV, it missed the refractive index measured below the gap by 3% on average."}, "notes": ["In a magnet one shift for all transitions is crude, and those within an ion's own shell, which colour many such crystals, are missing. With Np, spin–orbit coupling could lower the edge by anything from almost nothing to about 1.2 eV, and no value from this spectrum is corrected for that. If p, d or f levels of Np form a band edge, spin–orbit coupling mixes them, which can brighten a weak or forbidden transition, though not one that parity forbids, and can shrink the spread between polarisations. r²SCAN misplaces the f levels of La and Np, so the transitions from or to them are unreliable.", "Spin–orbit coupling, which is left out, splits a partly filled f shell, and may change the gap and this spectrum markedly.", "The onsets share the error of HSE06's gap. We have no test on such magnets, and in our tests on four magnetic dioxides of actinides HSE06 missed the measured gap by 0.3 eV on average.", "The remaining notes are on the crystal's structure and ground state.", "A partly filled 5f shell has several states in r²SCAN, and a calculation can end in one that is up to 0.1 eV per atom above the lowest, with another gap and another ranking of the magnetic orders.", "The ground state's moments on neptunium are the spins alone, without the orbital moments that spin–orbit coupling brings. The real moments on neptunium, and their order, may be quite different, or they may vanish.", "r²SCAN puts the filled 5f levels of neptunium too high and the empty ones too low, so the real gap may be much wider than r²SCAN's.", "With spin–orbit coupling a gap in r²SCAN is usually too narrow, so it needn't be nearer the real one than the gap without.", "r²SCAN can choose the wrong magnetic order, or give one to a crystal that really has none."], "values": {"refractive_index_at_long_wavelengths": 2.8, "electronic_permittivity": 7.82, "refractive_index_at_589_nm": 3.03, "refractive_index_at_589_nm_by_polarisation": {"along a": 2.97, "along b": 3.03, "along c": 3.08}, "birefringence_at_long_wavelengths": 0.06, "birefringence_at_589_nm": 0.106, "abbe_number": null, "onset_of_direct_absorption_at_1_per_μm_eV": 2.73, "onset_above_band_gap_eV": 0.67, "onset_of_direct_absorption_at_10_per_μm_eV": 2.93, "direct_absorption_at_589_nm_per_μm": 0, "efficiency_of_an_ideal_solar_cell_0.5_μm_thick_by_direct_absorption_percent": 9.1}, "structure": {"cell": {"a": 6.108, "b": 10.164, "c": 3.614}, "sites": [["La", "4g", 0.0653, 0.3229, 0], ["Np", "2b", 0, 0, 0.5], ["N", "4g", 0.2193, 0.0461, 0], ["N", "4h", 0.1335, 0.8181, 0.5]], "relaxed_in": "r²SCAN", "starting_structure": "a calculated one from the Alexandria database"}, "ground_state": {"method": "r²SCAN", "program": "dft", "energy_above_hull_meV_per_atom": 0, "magnetic_order": "antiferromagnetic"}, "notes_on_the_results": {"notes": ["Every transition is moved up by 1.12 eV, which makes the least direct gap 2.32 eV, as in HSE06. The band gap in HSE06 is 2.06 eV, and without phonons nothing is absorbed between the two.", "The transition across r²SCAN's least direct gap is forbidden or nearly so: its Kane energy 2|p|²/m is under 0.01 eV. The first transition at that point whose mean Kane energy is 1 eV or more lies 1.58 eV higher.", "Direct absorption that is under 1 per μm, but can still matter in a thick piece, begins at the least direct gap of 2.32 eV.", "Some polarisation reaches 1 per μm at 2.38 eV, and at 2.85 eV all of them do, a spread of 0.47 eV. By axis, it is first reached at 2.47 eV along a, 2.38 eV along b and 2.85 eV along c. In between, the strongest absorption falls back to 0.94 per μm, at 2.46 eV.", "Up to 9 eV, the mean ε₂, smoothed by 0.1 eV, has a peak of 9.1 at 5.1 eV.", "The mean index rises by 0.2441 from 656 to 486 nm, for an Abbe number of 8.3, which doesn't count, since the crystal absorbs at or near those wavelengths.", "Sunlight (AM1.5G) offers 13.2 mA/cm² above the band gap of 2.06 eV, of which a film 500 nm thick on a mirror, with no reflection at its front, absorbs 5.7 by direct transitions. With only the radiative loss of a perfect absorber with that gap, a film's efficiency would be 9.1%."]}, "run_times": {"this_property": ["HSE06 single point with band energies, 2 runs (28 atoms, 18 k-points, bands at 6 k-points, spin-polarised): 8.6 to 22 min each on 16 vCPUs.", "PBEsol+U single point, 2 runs (28 atoms, 8 k-points, spin-polarised): 33 to 42 s each on 4 vCPUs (Intel Xeon).", "PBEsol+U search for the lowest filling of the orbitals (28 atoms, 8 k-points, spin-polarised, light settings): 56 s on 4 vCPUs (Intel Xeon).", "r²SCAN single point with independent-particle optics, 2 runs (28 atoms, 90 k-points, spin-polarised): 37 s (1 k-point for the optics, 181 empty bands) and 36 min (236 empty bands, k·p interpolation between the k-points) on 16 vCPUs.", "Together these used 18 vCPU-hours."]}}